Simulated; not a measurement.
{"property": "binding of a point defect to a dislocation", "host": "InP", "host_structure": "zinc-blende", "dislocation": "30° Shockley partial", "burgers_vector": "1/6⟨112⟩, 2.41 Å long", "line": "⟨110⟩", "glide_plane": "{111}", "core": "P core", "form": "glide set, with its core atoms paired along the line", "defect": "interstitial Ni", "series": ["Interstitials at the 30° Shockley partial (P core) in InP, by defect", "Interstitial Ni at the dislocations of InP, by dislocation"], "definition": "The defect's energy in the perfect crystal less that at its best place found at the core, each over the same cell without it, so that a positive value means attraction. The defect is defined by the atoms added and removed, and may take any shape. The main value has the Fermi level at the middle of each method's own gap, and on each side the charge that HSE06 makes stable there, among those found. The cores' own bands keep their filling.", "cell": "A periodic cell of 576 atoms, 16.7 Å long along the line, has two straight dislocations of opposite sign, joined by a ribbon of intrinsic stacking fault. Each lies 20 Å from the nearest other, and the cell was strained to cancel its mean stress, except along the line. The two cores are chemically unlike, and can carry opposite charges, which shifts each one's electrostatic potential. One dislocation takes the defect.", "method": "Plane-wave PAW DFT in our DFT code, at 0 K, with no vibrations or spin–orbit coupling. Every run has a cutoff of 330 eV (the middle of its fade, and below the program's default for many elements) and Gaussian smearing of 0.01 eV. r²SCAN relaxed the structures, at its own lattice. The values in HSE06 and a dielectric-dependent r²SCAN hybrid (10.3% exact exchange, which is 1/ε∞ in r²SCAN) are single points on those. Each supercell's energy follows our DFT code's search for lower electronic states, magnetic ones included. The reference is a perfect supercell of 576 atoms with the same length along the line. Forces are under 0.02 eV/Å, at the k-point (¼, ¼, ¼). Charged cells have Kumagai and Oba's correction, with r²SCAN's static permittivity (a mean of 12.7), and the two cells are aligned by the potential at the atoms farthest from the cores. A charge counts only where our own test finds its carriers bound to the defect, and not spread through the cell or along a core. A carrier that only a hybrid's own relaxation would trap is missed.", "search": "At the core the learned potential PET-OMat made 96 relaxations, from unlike hollows and other places and from random leaps. At each charge of the main search another learned potential relaxed 76 starts. In 160 more in all, the interstitial had changed places with a near atom. DFT relaxed 31 structures: the lowest of those, and at other charges its own lowest, and some for their likeness to the crystal's best. The perfect crystal was searched likewise, with 7 in DFT.", "known_errors": "This kind of calculation missed its small check against measurements. In Si, r²SCAN binds neutral O 44% and neutral B 90% more strongly than measured, and neutral Au 53% more weakly, though measurements average over sites. A weaker check of sites, mostly against images of nitride alloys, passed with 9 of 10: in eight cases in GaN, AlN and diamond (four from one experiment) r²SCAN puts the solute on the observed side of the core, as its size alone would, and in GaN it picks the dislocation that gathers more Al, but not the one that gathers more Mg. Binding energies in other hosts, and the charge levels, are unchecked. In 15 repeats, a cell with 1.8 times the atoms changed r²SCAN's binding by 0.025 eV (3%) on average, and by up to 0.08 eV (20%) for a charged dopant in GaAs. In 5, a longer line changed it by 0.016 eV (1%) on average. In 29 random cases, two searches from different seeds, one twice as wide and neither with exchanges of atoms, gave main values within 0.05 eV in 25. For a vacancy and an interstitial in SiC they differed by 0.6 and 0.7 eV (19 and 66%). In 6 cases the energy at some charge differed by over 0.1 eV, so the other charges and the levels are less sure. On 67 bindings in 14 semiconductors, r²SCAN in VASP differed by 0.024 eV (2%) on average, and at most by 0.18 eV (43%), for Cu in InP. That leaves out five in which VASP ended in another spin state, and those in which it gave no value. In 58 tests of r²SCAN, PBEsol and RPBE on small cells, these settings gave forces within 0.5% of those at 600 eV with the default cores.", "doubts": ["A charged defect's binding here includes the electrostatic potential of a charged line, which depends on the distance to the other core, and in a real crystal on its screening.", "Some of these results are doubtful; see the notes after them."], "charge": {"at_the_core": -1, "in_the_perfect_crystal": 1}, "binding_energy_eV": {"r²SCAN": 0.66, "HSE06": 0.45, "dielectric-dependent r²SCAN hybrid": 0.65}, "agreement": "All find attraction. They span 0.21 eV, or 36% of their mean size.", "by_charge": {"+2": {"r²SCAN at the core": "changes the other dislocation's bonds, probably by passing carriers to it", "r²SCAN in the perfect crystal": "4 P at 2.39–2.48 Å, 2.0 μB, and metastable, as freeing carriers to a band gains 0.22 eV"}, "+1": {"r²SCAN at the core": "changes the other dislocation's bonds, probably by passing carriers to it", "r²SCAN in the perfect crystal": "3 P + 3 In at 2.27–2.75 Å, 1.0 μB"}, "0": {"r²SCAN at the core": "3 P + 1 In at 2.13–2.59 Å, 0.0 μB", "r²SCAN in the perfect crystal": "3 P + 3 In at 2.34–2.64 Å, 0.0 μB", "binding_eV": {"r²SCAN": 0.82, "HSE06": 0.73}}, "−1": {"r²SCAN at the core": "2 P at 2.16–2.23 Å, 1.0 μB", "r²SCAN in the perfect crystal": "not calculated"}, "−2": {"r²SCAN at the core": "2 P + 2 In at 2.14–2.63 Å, 0.0 μB, but not stable while the clean core is neutral, so the core itself may hold these carriers", "r²SCAN in the perfect crystal": "not calculated"}}, "charge_levels": {"about": "Transitions between the charges that count, in eV above the perfect crystal's valence edge, so with no shallow, hydrogen-like ones. HSE06 has only the charges that r²SCAN makes stable in or near its gap, at the core or in the crystal. The core's are given only within the window in which the clean core stays neutral, as judged by the clean array's bands and by opening a bond to trap two carriers.", "r²SCAN": {"crystal's_gap": 1.03, "in_the_perfect_crystal": {"+1/0": 0.49}, "window": [0.49, 0.99], "at_the_core": {"0/−1": 0.69}, "binding_eV_with_the_Fermi_level_at_the_window's_ends": [0.82, 1.11]}, "HSE06": {"crystal's_gap": 1.36, "in_the_perfect_crystal": {"+1/0": 1.09}, "window": [0.55, 1.29], "at_the_core": "none found", "binding_eV_with_the_Fermi_level_at_the_window's_ends": [0.19, 1.47]}}, "by_place": {"about": "r²SCAN's binding at each unlike place that it relaxed, with the charge 0 there and in the perfect crystal. It leaves out 1 where the defect didn't hold that charge or the other dislocation changed, which may be lower.", "columns": ["x from the core's middle (Å)", "y", "the clean site's volume (% over the crystal's)", "nearest atoms", "binding (eV)"], "rows": [[-1.5, -0.4, -0.1, "3 P + 1 In at 2.13–2.59 Å", 0.82], [0.3, -1.8, -1.8, "3 P + 2 In at 2.14–2.63 Å", 0.76], [1.0, -0.4, -0.2, "3 P + 1 In at 2.13–2.59 Å", 0.73], [-0.4, 1.6, 3.1, "3 P + 3 In at 2.24–2.75 Å", 0.55], [-1.8, 0.9, 4.1, "3 P + 1 In at 2.16–2.51 Å", 0.49], [-3.9, 1.8, 4.0, "3 P + 2 In at 2.20–2.54 Å", 0.48], [-3.8, 1.8, -0.1, "3 P + 4 In at 2.27–2.83 Å", 0.39], [-2.4, -0.7, 0.5, "3 P + 1 In at 2.13–2.55 Å", 0.37], [3.4, 1.8, -0.4, "3 P + 3 In at 2.28–2.75 Å", 0.28]]}, "structures_in_r²SCAN": {"about": "Of the main states. Atoms are given in Å from the guest, with z along the line, and at the core y normal to {111}. The crystal's nearest neighbours are 2.56 Å apart. An interstitial's clean site is the six nearest atoms of the clean cell. A Löwdin charge depends on its basis, and suits only a comparison of the two places.", "clean_core": {"period_ang": 8.35, "in_8.35_ang_of_line": {"rings_of_3_4_5_or_7_atoms": {"5": 3}, "atoms_without_their_four_usual_neighbours": {"P bonded to 3 In and 1 P": 2}}, "shortest_and_longest_bonds_ang": {"In–P": [2.51, 2.68], "P–P": [2.24, 2.24]}, "least_and_greatest_bond_angle_deg": [89, 127]}, "at_the_core": {"ang_from_the_core's_middle": 0.5, "side": "level with its middle", "clean_site's_Voronoi_volume_percent_over_the_crystal's": 0.7, "electron's_potential_energy_at_the_clean_site_over_the_far_atoms'_eV": -0.35, "nearest_atoms": "2 P at 2.16–2.23 Å", "host_atoms_that_moved_over_0.3_bonds": 1, "Lowdin_charge_e": 0.62, "moment_added_to_the_cell_muB": 1.0, "guest's_Hirshfeld_moment_muB": 0.71, "charge_correction_eV": 0.06, "atoms": ["Ni 0.00 0.00 0.00", "P -0.39 -0.02 -2.12", "P -0.36 -0.02 2.21", "In -2.40 1.00 -0.77", "In 1.93 1.03 -1.72", "In -0.28 -2.46 -1.29", "P 3.14 0.14 0.40", "In 1.91 1.00 2.50", "P 0.92 -3.36 0.77", "In -0.29 -2.46 2.86", "P -3.75 0.16 1.23", "In 3.27 -2.41 0.58", "P -2.11 3.55 -0.43", "In -2.40 1.03 3.28", "In 0.36 4.32 -0.10", "P -2.67 -3.30 -1.05", "P 1.66 3.52 2.04", "P 1.67 3.55 -2.14"]}, "in_the_perfect_crystal": {"nearest_atoms": "3 P + 3 In at 2.27–2.75 Å", "host_atoms_that_moved_over_0.3_bonds": 0, "Lowdin_charge_e": 0.66, "moment_added_to_the_cell_muB": 1.0, "guest's_Hirshfeld_moment_muB": 0.64, "charge_correction_eV": 0.05, "atoms": ["Ni 0.00 0.00 0.00", "P -1.53 1.09 -1.27", "P 1.97 1.09 0.73", "P -0.37 -2.22 0.74", "In -1.61 -1.58 -1.46", "In 0.95 2.05 -1.47", "In 2.16 -1.54 0.71", "P -1.59 1.12 2.86", "In -2.80 1.98 0.78", "In 0.82 1.98 2.86", "In -1.60 -1.43 2.86", "P -0.34 -2.34 -3.50", "P 2.09 1.11 -3.51", "P 3.30 -2.33 -1.40", "In 2.06 -1.45 -3.46"]}}, "notes_on_the_results": {"doubts": ["In HSE06 no state at the core was found to hold the charge of +1 that the defect has in the crystal, so the binding is a lower bound."]}, "run_times": ["r²SCAN relaxation of the host alone in the dipole's cell, with a search for lower electronic states, in our DFT code (576 atoms): 53 s on one H100.", "a search of a defect's sites and shapes, with the learned potential PET-OMat, 2 runs (576 atoms): 179 to 366 s each on 16 vCPUs (AMD EPYC, Intel Xeon).", "r²SCAN relaxation of the defect in the dipole's cell, with a search for lower electronic states, in our DFT code, 31 runs (577 atoms): 77 to 491 s each on one H100.", "relaxations with a learned potential, and not DFT, 14 runs (577 atoms): 6 to 20 s each on one shared H100.", "r²SCAN relaxation of the host after the guest has left, in the dipole's cell, with a search for lower electronic states, in our DFT code, 2 runs (576 atoms): 79 to 84 s each on one H100.", "HSE06 single point of the defect in the dipole's cell, with a search for lower electronic states, in our DFT code, 4 runs (577 atoms): 295 to 592 s each on one H100.", "HSE06 single point of the host alone in the dipole's cell, with a search for lower electronic states, in our DFT code (576 atoms): 116 s on one H100.", "r²SCAN relaxation of carriers that the clean core traps, in the dipole's cell, with a search for lower electronic states, in our DFT code, 2 runs (576 atoms): 64 to 370 s each on one H200.", "HSE06 single point of carriers that the clean core traps, in the dipole's cell, with a search for lower electronic states, in our DFT code (576 atoms): 123 s on one H100.", "dielectric-dependent r²SCAN hybrid single point of the defect in the dipole's cell, with a search for lower electronic states, in our DFT code (577 atoms): 357 s on one H100.", "dielectric-dependent r²SCAN hybrid single point of the host alone in the dipole's cell, with a search for lower electronic states, in our DFT code (576 atoms): 146 s on one H200.", "r²SCAN relaxation of the host alone in the perfect supercell, with a search for lower electronic states, in our DFT code (576 atoms): 46 s on one H100.", "r²SCAN relaxation of the defect in the perfect supercell, with a search for lower electronic states, in our DFT code, 7 runs (577 atoms): 73 to 210 s each on one H100.", "HSE06 single point of the defect in the perfect supercell, with a search for lower electronic states, in our DFT code, 3 runs (577 atoms): 167 to 693 s each on one H100.", "HSE06 single point of the host alone in the perfect supercell, with a search for lower electronic states, in our DFT code (576 atoms): 111 s on one H200.", "dielectric-dependent r²SCAN hybrid single point of the defect in the perfect supercell, with a search for lower electronic states, in our DFT code (577 atoms): 520 s on one H100.", "dielectric-dependent r²SCAN hybrid single point of the host alone in the perfect supercell, with a search for lower electronic states, in our DFT code (576 atoms): 148 s on one H200."]}